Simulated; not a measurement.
{"material": "amorphous Si₄₃H₂₇N₁₉C₁₁ at 2.279 g/cm³", "family": "covalent amorphous films", "design": {"base": "Si", "second": "H", "second_percent": 27, "third": "N", "third_percent": 19, "fourth": "C", "fourth_percent": 11, "packing": 93}, "nominal_atomic_percent": {"C": 11.0, "H": 27.0, "N": 19.0, "Si": 43.0}, "method": "One cell of this glass, which learned potentials quenched from the melt and DFT then relaxed. One cell's values scatter about the glass's. Springs hindered gas molecules from forming while it was hot, and where there is Si they also hinder any O from bonding to C or H. The density is an input. So fast a quench leaves far more dangling bonds than a real film has, and the composition may really crystallise or unmix. VASP then calculated the cells in r²SCAN+rVV10 at one k-point, without spin. A cell counts as relaxed if no force is over 0.15 eV/Å. A learned potential proposes how the ions follow a strain or a field, and directions in which it slides are pinned. That can leave one cell's modulus a fifth too high. The moduli are Voigt's averages, an upper bound. Neighbours are counted within 0.4 Å of the sum of their covalent radii but not across four-membered rings, and their means are over the atoms other than hydrogen. The mean bond length averages each kind of bond's median, and leaves out bonds to hydrogen. The formation energy is from the elements' crystals and molecules, whose runs had their own cutoff and k-meshes, with no correction. The electrons' responses are plain r²SCAN's. The spectrum is of independent electrons on a finer mesh, with the empty bands raised by HSE06's shift. The index is at 633 nm, from ε∞ in a finite field, with that spectrum's dispersion. A defect's absorption can pull a cell's index below √ε∞.", "check_against_measurements": {"summary": "Against measurements on deposited films, at their measured densities, this method's mean error, and its root-mean-square error in a change, were: Young's modulus 15% high and 31% (9 cases, and 4 with no value); index 31% high and 76% (10 cases, and 7 with no value); dielectric constant κ 4% low and 23% (13 cases, and 1 with no value). Over amorphous materials of all sorts, they were 1% high and 2% for 50 bond lengths, and 1% high and 13% for 53 coordination numbers. The index did no better than predicting no change. No formation energy or thermal conductivity was compared.", "properties": {"Young's modulus": {"bar": "missed, with an error in a change of 31%, against a bar of 22% and 143% for predicting no change", "least_change_taken_as_resolved": "37%"}, "dielectric constant κ": {"bar": "missed, with an error in a change of 23%, against a bar of 15% and 40% for predicting no change", "least_change_taken_as_resolved": "27%"}, "mean bond length": {"bar": "missed, with an error in a change of 2.7% among films, against a bar of 2% and 22% for predicting no change", "least_change_taken_as_resolved": "4%"}, "mean coordination number": {"bar": "missed, with an error in a change of 13% (15% among films), against a bar of 10% and 69% for predicting no change", "least_change_taken_as_resolved": "17%"}}, "failed": {"refractive index": "an error in a change of 76%, against a bar of 3.5% and 18% for predicting no change"}}, "atoms_in_the_cell": {"C": 13, "H": 33, "N": 23, "Si": 53}, "density_g_per_cm3": 2.279, "youngs_modulus_gpa": 121.69, "mean_coordination": 3.742, "mean_bond_length_angstrom": 1.912, "formation_energy_ev_per_atom": -0.286, "pressure_gpa": 0.794, "bulk_modulus_gpa": 79.035, "shear_modulus_gpa": 48.935, "failures": [], "structure_from_the_learned_potential": {"cubic_cell_side_angstrom": 11.337, "positions_angstrom": {"C": [[11.245, 6.136, 0.738], [10.755, 3.017, 5.856], [8.71, 10.741, 7.804], [10.984, 6.029, 4.875], [9.508, 8.977, 5.417], [7.917, 3.569, 5.266], [0.884, 9.843, 3.809], [0.556, 4.106, 2.893], [0.897, 7.56, 9.852], [0.22, 11.293, 6.531], [0.11, 9.359, 0.915], [8.955, 5.011, 2.525], [6.571, 9.161, 9.634]], "H": [[1.886, 7.818, 5.328], [5.673, 0.629, 3.354], [10.137, 0.521, 0.718], [2.157, 6.475, 7.535], [5.469, 0.388, 5.137], [6.146, 10.622, 7.407], [9.769, 6.155, 9.422], [1.711, 4.963, 10.311], [6.325, 6.477, 9.694], [3.781, 0.368, 2.733], [9.494, 0.06, 10.202], [0.499, 4.957, 7.313], [2.784, 4.405, 1.233], [1.372, 2.471, 0.725], [7.428, 4.179, 9.023], [2.304, 0.21, 8.17], [7.463, 8.04, 2.094], [10.371, 3.556, 0.602], [3.332, 4.069, 6.567], [0.524, 0.504, 1.879], [4.354, 0.695, 7.266], [3.261, 3.257, 8.612], [10.489, 6.269, 11.29], [4.231, 10.091, 8.634], [4.881, 4.112, 4.713], [1.806, 2.186, 6.917], [2.327, 9.71, 10.668], [8.184, 5.695, 11.265], [3.927, 5.246, 9.781], [2.828, 2.463, 2.621], [7.819, 7.508, 0.028], [11.293, 2.05, 8.392], [2.854, 0.71, 10.016]], "N": [[9.994, 7.825, 2.871], [0.954, 1.495, 4.073], [6.938, 2.791, 2.565], [6.551, 5.541, 6.982], [4.653, 7.595, 8.1], [4.294, 9.65, 6.093], [8.042, 6.659, 4.711], [11.074, 7.66, 7.563], [7.029, 8.272, 6.781], [2.875, 0.458, 5.126], [3.683, 8.261, 3.586], [2.137, 9.07, 7.65], [8.43, 9.988, 0.489], [9.369, 5.742, 6.83], [4.923, 7.059, 5.387], [1.331, 7.183, 2.821], [9.671, 10.613, 2.907], [6.467, 9.098, 4.222], [0.24, 10.318, 9.271], [2.76, 5.44, 4.321], [9.465, 8.713, 9.689], [9.133, 0.645, 5.287], [9.634, 2.281, 3.229]], "Si": [[5.288, 2.508, 10.862], [4.912, 8.694, 4.857], [9.902, 10.477, 1.171], [2.611, 1.936, 4.295], [10.581, 4.616, 1.614], [9.845, 10.367, 9.238], [4.322, 0.034, 5.949], [10.316, 9.28, 3.785], [7.738, 8.329, 5.199], [5.412, 7.653, 9.708], [1.862, 3.39, 1.775], [10.208, 7.238, 6.171], [3.912, 7.042, 0.288], [7.141, 1.396, 9.965], [11.117, 2.74, 4.001], [1.133, 10.508, 2.026], [8.041, 1.252, 7.874], [1.188, 11.307, 4.935], [5.77, 7.027, 6.89], [9.435, 6.377, 3.688], [0.91, 9.285, 10.54], [6.102, 3.666, 1.335], [1.111, 5.711, 3.757], [6.336, 4.13, 7.992], [3.978, 0.553, 10.967], [4.246, 8.739, 1.883], [10.471, 7.424, 9.178], [6.537, 2.523, 6.303], [7.144, 9.644, 7.878], [1.521, 6.272, 10.995], [3.448, 4.022, 5.101], [4.154, 6.44, 3.958], [8.306, 3.445, 3.415], [0.365, 1.85, 6.979], [3.839, 9.075, 7.653], [6.982, 10.824, 1.015], [6.905, 1.059, 2.68], [1.252, 10.551, 7.905], [9.725, 10.688, 6.275], [3.349, 10.852, 1.585], [1.379, 7.602, 8.066], [5.265, 5.794, 1.882], [9.063, 2.271, 6.057], [6.466, 9.064, 2.452], [7.588, 5.386, 1.242], [8.969, 0.686, 3.593], [4.409, 3.938, 9.268], [1.926, 8.342, 3.956], [5.921, 10.803, 10.308], [11.329, 7.643, 1.778], [10.763, 4.808, 6.297], [8.072, 8.765, 10.684], [7.935, 5.348, 5.951]]}}, "structure_relaxed_by_dft": {"cubic_cell_side_angstrom": 11.337, "positions_angstrom": {"C": [[11.239, 6.133, 0.698], [10.773, 2.994, 5.833], [8.687, 10.732, 7.792], [10.965, 6.029, 4.839], [9.502, 8.975, 5.402], [7.906, 3.576, 5.236], [0.887, 9.845, 3.816], [0.53, 4.136, 2.867], [0.882, 7.555, 9.81], [0.199, 11.298, 6.524], [0.161, 9.348, 0.897], [8.931, 5.011, 2.497], [6.574, 9.084, 9.689]], "H": [[1.87, 7.798, 5.327], [5.7, 0.563, 3.353], [10.223, 0.504, 0.676], [2.164, 6.469, 7.51], [5.404, 0.283, 5.021], [6.122, 10.574, 7.511], [9.758, 6.163, 9.409], [1.646, 4.964, 10.185], [6.294, 6.379, 9.714], [3.94, 1.725, 3.468], [9.489, 0.112, 10.165], [0.543, 4.954, 7.248], [2.47, 4.646, 1.005], [1.402, 2.491, 0.754], [7.373, 4.063, 9.015], [2.32, 0.22, 8.169], [7.461, 7.975, 2.073], [10.344, 3.551, 0.584], [3.175, 4.317, 6.687], [0.575, 0.446, 1.841], [4.549, 0.631, 7.302], [3.265, 3.089, 8.582], [10.471, 6.274, 11.261], [4.234, 10.077, 8.656], [4.793, 4.171, 4.916], [1.777, 2.206, 7.079], [2.364, 9.667, 10.606], [8.128, 5.67, 11.259], [3.857, 5.126, 9.747], [3.026, 2.946, 2.476], [7.991, 7.454, 0.04], [11.132, 2.027, 8.394], [2.846, 0.65, 10.129]], "N": [[9.999, 7.821, 2.848], [1.1, 1.521, 4.023], [6.973, 2.741, 2.542], [6.553, 5.519, 6.993], [4.66, 7.574, 8.11], [4.342, 9.611, 6.113], [8.053, 6.659, 4.718], [11.071, 7.665, 7.521], [7.03, 8.247, 6.779], [2.835, 0.455, 5.358], [3.685, 8.223, 3.578], [2.141, 9.076, 7.638], [8.48, 9.984, 0.468], [9.376, 5.723, 6.817], [4.928, 7.029, 5.377], [1.33, 7.189, 2.798], [9.702, 10.605, 2.885], [6.463, 9.059, 4.187], [0.245, 10.326, 9.259], [2.719, 5.451, 4.333], [9.465, 8.726, 9.638], [9.123, 0.63, 5.267], [9.678, 2.268, 3.227]], "Si": [[5.212, 2.429, 10.907], [4.908, 8.67, 4.845], [9.971, 10.468, 1.154], [2.79, 1.897, 4.386], [10.558, 4.619, 1.593], [9.852, 10.389, 9.217], [4.344, 11.332, 5.977], [10.339, 9.271, 3.774], [7.731, 8.326, 5.19], [5.397, 7.573, 9.728], [1.877, 3.497, 1.736], [10.193, 7.233, 6.138], [3.855, 6.991, 0.293], [6.974, 1.351, 9.796], [11.206, 2.724, 3.963], [1.254, 10.483, 2.027], [7.995, 1.216, 7.786], [1.215, 11.327, 4.943], [5.759, 7.002, 6.884], [9.43, 6.373, 3.665], [0.935, 9.274, 10.509], [6.087, 3.623, 1.338], [1.097, 5.718, 3.73], [6.295, 4.089, 7.965], [3.935, 0.424, 11.118], [4.179, 8.751, 1.851], [10.468, 7.428, 9.142], [6.504, 2.512, 6.216], [7.138, 9.587, 7.911], [1.487, 6.236, 10.936], [3.324, 4.059, 5.234], [4.132, 6.403, 3.969], [8.333, 3.43, 3.379], [0.344, 1.849, 7.02], [3.846, 9.059, 7.663], [7.019, 10.771, 1.048], [6.926, 1.02, 2.693], [1.262, 10.566, 7.892], [9.729, 10.674, 6.265], [3.491, 10.944, 1.906], [1.376, 7.602, 8.028], [5.203, 5.731, 1.89], [9.071, 2.278, 5.977], [6.442, 8.985, 2.422], [7.532, 5.379, 1.238], [9.008, 0.678, 3.567], [4.371, 3.825, 9.245], [1.923, 8.34, 3.955], [5.901, 10.72, 10.366], [11.336, 7.647, 1.739], [10.774, 4.801, 6.265], [8.12, 8.729, 10.693], [7.94, 5.338, 5.947]]}}, "run_times": ["melt and quenches on learned NEPs in LAMMPS, and an anneal on PET-MAD-S 1.6, 6 runs (121 to 126 atoms): 3,084 to 5,744 s each on 4 vCPUs (AMD EPYC, Intel Xeon).", "r²SCAN+rVV10 relaxation in VASP, 6 runs (121 to 126 atoms): 533 to 1,342 s each on 16 vCPUs (AMD EPYC).", "r²SCAN response to a field in VASP, 4 runs (121 to 126 atoms): 1,232 to 2,595 s each on 16 vCPUs (AMD EPYC).", "r²SCAN+rVV10 force constants in VASP, 4 runs (121 to 126 atoms): 669 to 836 s each on 16 vCPUs (AMD EPYC).", "r²SCAN+rVV10 elastic constants in VASP, 6 runs (121 to 126 atoms): 777 to 1,576 s each on 16 vCPUs (AMD EPYC, Intel Xeon).", "HSE06 levels in VASP, 4 runs (121 to 126 atoms): 119 to 149 s each on 16 vCPUs (AMD EPYC, Intel Xeon).", "r²SCAN optical spectrum in VASP, 4 runs (121 to 126 atoms): 417 to 597 s each on 16 vCPUs (AMD EPYC, Intel Xeon)."]}